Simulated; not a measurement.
{"formula": "Ca2MgSn2", "space_group": "P4/mbm", "property": "magnetic ground state among collinear orders", "method": {"name": "r²SCAN", "program": "dft", "known_error": "On metals with no moment on V to Ni or in an f shell in our tests, it told rightly whether a magnet has a net moment or is an antiferromagnet in 4 of 7, gave moments to 7 of 18 that have no magnetic order, and made weak magnets' moments several times too large. Its competing phases and elements may have used any of our builds. Put on one zero, their energies agreed within 0.13 meV per atom in nine of ten, but about one magnetic run in fifty ended in another state."}, "notes": ["The moments are spins alone, and a site's is that within a sphere whose radius is about 0.4 of its atom's shortest bond.", "The values with spin–orbit coupling rest on a further run, with no atom moved and the spins started along c. All the others leave it out.", "The polarisation is averaged over about 0.1 eV."], "caution": "Some of these results are doubtful; see the notes after them.", "structure": {"cell": {"a": 7.71, "c": 4.813}, "sites": [["Ca", "4g", 0.1681, 0.6681, 0], ["Mg", "2b", 0, 0, 0.5], ["Sn", "4h", 0.3661, 0.8661, 0.5]], "relaxed_in": "r²SCAN", "starting_structure": "a calculated one from the Alexandria database"}, "values": {"magnetic_order": "ferromagnetic", "kind_of_order_is_decided_in_this_method": true, "net_moment_μB_per_formula_unit": 0.34, "magnetisation_T": 0.027, "site_moments_μB": {"Ca": 0.03, "Mg": 0.03}, "spin_polarisation_at_fermi_level_percent": 28, "with_spin_orbit": {"net_spin_moment_μB_per_formula_unit": 0.39}, "without_it_on_the_same_k_points": {"net_spin_moment_μB_per_formula_unit": 0.38}, "list_of_orders": [{"order": "parallel spins", "energy_meV_per_magnetic_atom": 0}, {"order": "no moments", "energy_meV_per_magnetic_atom": 8.3}]}, "ground_state": {"method": "r²SCAN", "program": "dft", "energy_above_hull_meV_per_atom": 82}, "notes_on_the_results": {"notes": ["By their coarse meshes of k-points, the list's energies can be several meV off.", "DFT often gives a metal weak moments that the real one lacks, so this one's may not be real.", "This is the lowest state found from seven collinear starts. The list's distances and energies, per Ca or Mg atom, are from rougher runs with fewer k-points, on the structure relaxed from parallel spins. With the two compared states relaxed and with the full k-points, the best other state lies 6.3 meV per Ca or Mg atom higher."]}}